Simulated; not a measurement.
{"formula": "CsYbCl3", "space_group": "Pm-3m", "property": "relaxed structure and formation energy", "method": {"name": "r²SCAN+rVV10", "program": "our DFT code", "known_error": "On compounds with a large volume per atom in our tests, it missed measured formation enthalpies by 0.06 eV per atom and volumes by 1.7% on average."}, "notes": ["The values with spin–orbit coupling rest on a further run, with no atom moved. All the others leave it out. In our tests on six compounds, our DFT code and VASP differed by 0.01 eV per atom on average in the coupling's effect on the formation energy.", "The hull is built from a list of measured and predicted phases of these elements, in the same method. Most of those were relaxed by a learned potential and then loosely by DFT, which in a few left the potential's cell as it was.", "The formation energy is relative to bcc Cs, fcc Yb and Cl₂ molecules.", "r²SCAN binds trivalent Yb too weakly, by about 0.6 eV for each Yb atom beyond its usual error, and divalent YbCl₂ by 0.4, in our tests against measurement.", "With spin–orbit coupling a gap in r²SCAN+rVV10 is usually too narrow, so it needn't be nearer the real one than the gap without."], "caution": "Some of these results are doubtful; see the notes after them.", "structure": {"cell": {"a": 5.361}, "sites": [["Cs", "1a", 0, 0, 0], ["Yb", "1b", 0.5, 0.5, 0.5], ["Cl", "3c", 0, 0.5, 0.5]], "relaxed_in": "r²SCAN+rVV10", "before_relaxation": {"source": "a calculated one from the Materials Project", "space_group": "Pm-3m", "cell": {"a": 5.426}, "sites": [["Cs", "1a", 0, 0, 0], ["Yb", "1b", 0.5, 0.5, 0.5], ["Cl", "3c", 0, 0.5, 0.5]]}}, "values": {"formation_energy_eV_per_atom": -2.616, "energy_above_hull_meV_per_atom": 0, "cohesive_energy_eV_per_atom": 4.01, "band_gap_eV": 1.02, "gap_is_direct": true, "least_direct_gap_eV": 1.02, "density_g_per_cm3": 4.44, "volume_Å3_per_atom": 30.82, "magnetic_order": "none", "formation_energy_with_spin_orbit_eV_per_atom": -2.592, "band_gap_with_spin_orbit_eV": 0.49, "least_direct_gap_with_spin_orbit_eV": 0.49, "dimensions_of_bonding": 3, "is_polar": false, "nearest_neighbours_Å": {"Yb–Cl": 2.68, "Cs–Cl": 3.79}, "neighbours": {"Cs": "12 Cl at 3.79 Å [CsCl₁₂ cuboctahedron]", "Yb": "6 Cl at 2.68 Å [YbCl₆ octahedron]", "Cl": "2 Yb at 2.68 Å (180° apart) and 4 Cs at 3.79 Å"}, "lowest_mixture_of_other_formulas": [{"formula": "Cs3Yb2Cl7", "space_group": "I4/mmm", "share_of_atoms": 0.8, "formation_energy_eV_per_atom": -2.569, "structure_is_by_analogy": true}, {"formula": "YbCl2", "space_group": "Pbca", "share_of_atoms": 0.2, "formation_energy_eV_per_atom": -2.695, "structure_is_from": "the Materials Project"}], "energy_above_that_mixture_meV_per_atom": -22}, "notes_on_the_results": {"notes": ["A learned potential took the relaxation's first steps, and DFT finished it. Its relaxation looked for no distortion of lower symmetry, except any that an order of spins or orbitals brings. A separate calculation of its harmonic phonons, in the same method, gave an imaginary mode. That may mean that the crystal would distort at 0 K. These values are for the structure as given.", "Through its 6 Cl, Yb shares corners with 6 Yb (Yb–Cl–Yb 180°). That count leaves out Cs.", "Another structure of this formula, one built by analogy with a form of CsCaCl₃, in space group I4/mcm, is level with the crystal, and has nearly the same volume.", "The relaxed crystal is itself among the listed phases, one from the Materials Project, and the Materials Project or the COD lists a sample in its space group.", "No moments survive from a start with parallel spins.", "The band gap is direct, at Γ. r²SCAN puts ytterbium's filled 4f states too high, so the real gap may be much wider than r²SCAN's."]}, "run_times": {"relaxation_and_ground_state": ["Our DFT code, r²SCAN+rVV10 single point, 3 runs (5 atoms): from 9 s (54 k-points) to 34 s (54 k-points, spin-polarised) on 4 vCPUs (Intel Xeon), summing to 59 s.", "Our DFT code, r²SCAN+rVV10 relaxation (5 atoms, 108 k-points, 5 steps): 48 s on 4 vCPUs (Intel Xeon).", "Our DFT code, r²SCAN+rVV10 single point with band energies, 2 runs (5 atoms, 54 k-points): 5 s (bands at 2 k-points) and 8 s (bands at 36 k-points) on 4 vCPUs (Intel Xeon).", "Our DFT code, r²SCAN+rVV10+SOC single point with band energies (5 atoms, 54 k-points, bands at 8 k-points): 54 s on 4 vCPUs (Intel Xeon).", "Our DFT code, r²SCAN+rVV10+SOC single point with band energies (5 atoms, 54 k-points, with a search for the band edges over many further k-points): 18 s on 16 vCPUs (Intel Xeon).", "Together these used 16 vCPU-minutes."]}}